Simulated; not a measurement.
{"formula": "SbOF", "space_group": "Pnma", "property": "refractive index and optical absorption", "method": {"name": "r²SCAN+rVV10 by independent particles, moved to HSE06's gap, without excitons, local fields, phonons or spin–orbit coupling", "program": "dft", "known_error": "In our tests on 54 crystals with direct gaps over 1.2 eV, it missed the refractive index measured below the gap by 3% on average, while Abbe numbers were about a quarter too high, and absorption near the edge was often only half the measured."}, "notes": ["Local fields would lower the index and the absorption most for light polarised perpendicular to its layers. In our tests on four layered semiconductors, that index less the one within the layers was 0.2 to 0.6 too high, so a large birefringence may be half the real one, and a small one many times too small or of the wrong sign. If p, d or f levels of Sb form a band edge, spin–orbit coupling mixes them, which can brighten a weak or forbidden transition, though not one that parity forbids, and can shrink the spread between polarisations.", "The remaining notes are on the crystal's structure and ground state.", "A crystal with this formula and space group has been made, but this one began from another, predicted structure, and needn't have the same arrangement of atoms.", "The gap in r²SCAN+rVV10 is typically 20 to 30% too narrow, by our tests."], "caution": "Some of these results are doubtful; see the notes after them.", "values": {"refractive_index_at_long_wavelengths": 2.07, "electronic_permittivity": 4.3, "refractive_index_at_589_nm": 2.13, "refractive_index_at_589_nm_by_polarisation": {"along a": 2.08, "along b": 2.23, "along c": 2.09}, "birefringence_at_long_wavelengths": 0.141, "birefringence_at_589_nm": 0.146, "abbe_number": 25, "onset_of_direct_absorption_at_1_per_μm_eV": 4.32, "onset_above_band_gap_eV": 0.26, "onset_of_direct_absorption_at_10_per_μm_eV": 5.27, "direct_absorption_at_589_nm_per_μm": 0, "efficiency_of_an_ideal_solar_cell_0.5_μm_thick_by_direct_absorption_percent": 0.0}, "structure": {"cell": {"a": 12.062, "b": 3.518, "c": 4.068}, "sites": [["Sb", "4c", 0.1474, 0.25, 0.2116], ["O", "4c", 0.251, 0.25, 0.595], ["F", "4c", 0.4125, 0.25, 1.0154]], "relaxed_in": "r²SCAN+rVV10", "starting_structure": "a calculated one from the Materials Project"}, "ground_state": {"method": "r²SCAN+rVV10", "program": "dft", "energy_above_hull_meV_per_atom": 57, "magnetic_order": "none"}, "notes_on_the_results": {"notes": ["Every transition is moved up by 0.74 eV, which makes the least direct gap 4.07 eV, as in HSE06. That is also its band gap.", "The transition across r²SCAN+rVV10's least direct gap, at Γ, is weak: its Kane energy 2|p|²/m is 0.28 eV, as a mean over polarisations (0.00 along a, 0.00 along b and 0.84 along c). The first transition at that point whose mean Kane energy is 1 eV or more lies 0.26 eV higher.", "Some polarisation reaches 1 per μm at 4.15 eV, and at 5.34 eV all of them do, a spread of 1.19 eV. By axis, it is first reached at 4.32 eV along a, 5.34 eV along b and 4.15 eV along c.", "Up to 11 eV, the mean ε₂, smoothed by 0.1 eV, has peaks of 8.4 at 6.2 eV, 6.8 at 7.9 eV and 6.3 at 8.7 eV.", "Spin–orbit coupling, which is left out, narrows the least direct gap by 0.06 eV, and may move the onsets by as much.", "The onsets share the error of HSE06's gap. In our tests on crystals other than halides to which it gave 4 to 6 eV, HSE06 missed 14 measured band gaps by 0.4 eV on average, nearly always too narrow, and 28 edges of absorption by as much, either way.", "The remaining notes are on the crystal's structure and ground state.", "The crystal lies 57 meV per atom above another structure of this formula, a measured one (COD 1528321) in space group Pnma too, whose strongest bonds, judged by their lengths, form chains."]}, "run_times": {"this_property": ["HSE06 single point with band energies (12 atoms, 36 k-points, bands at 3 k-points): 10 s on 16 vCPUs (AMD EPYC).", "r²SCAN+rVV10 single point with independent-particle optics (12 atoms, 96 k-points, 94 bands, k·p interpolation between the k-points): 40 s on 4 vCPUs (AMD EPYC).", "r²SCAN+rVV10 single point with independent-particle optics (12 atoms, 96 k-points, 1 k-point for the optics, 20 empty bands): 18 s on 4 vCPUs (AMD EPYC).", "Together these used 6.5 vCPU-minutes."]}}